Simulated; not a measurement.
{"formula": "MgHfPd2Ga2", "space_group": "P-3m1", "property": "electric field gradients and quadrupole couplings", "method": {"name": "r²SCAN", "program": "our DFT code", "known_error": "In our tests on 74 crystals, 83 quadrupole couplings of various elements lay typically 10% from the measured ones, and within 25% four times in five, though small ones can be far off."}, "notes": ["The gradients are for atoms at rest. Vzz is the tensor's principal value of largest size. A coupling is the size of eQVzz/h, for the isotope's tabulated quadrupole moment Q (Stone, IAEA, INDC(NDS)-0833, 2021).", "Spin–orbit coupling is left out, which can move the gradients at and beside Hf. In our tests it moved some heavy elements' by next to nothing, and Bi's in Bi₂Se₃ by over half.", "The gradient at Pd is what is left of large parts that cancel. In our repeats of gradients over 0.3 × 10²¹ V/m² that passed our other checks, our DFT code's and VASP's sizes differed by over a quarter at 3 of 36 sites of Pd and 12 of 55 of Pt."], "caution": "Some of these results are doubtful; see the notes after them.", "values": {"sites": {"Mg": {"Vzz_1e21_V_per_m2": -1.15, "asymmetry": 0.0, "isotope": "25Mg", "quadrupole_coupling_size_MHz": 5.51, "highest_NQR_line_MHz": 1.65}, "Hf": {"Vzz_1e21_V_per_m2": -5.88, "asymmetry": 0.0, "isotope": "177Hf", "quadrupole_coupling_size_MHz": 479, "highest_NQR_line_MHz": 103}, "Pd": {"Vzz_1e21_V_per_m2": 10.7, "asymmetry": 0.0, "isotope": "105Pd", "quadrupole_coupling_size_MHz": 170, "highest_NQR_line_MHz": 51.1}, "Ga": {"Vzz_1e21_V_per_m2": 13.6, "asymmetry": 0.0, "Vzz_axis": "along c", "isotope": "69Ga", "quadrupole_coupling_size_MHz": 56.4, "highest_NQR_line_MHz": 28.2}}}, "structure": {"cell": {"a": 4.376, "c": 6.052}, "sites": [["Mg", "1a", 0, 0, 0], ["Hf", "1b", 0, 0, 0.5], ["Pd", "2d", "1/3", "2/3", 0.2554], ["Ga", "2d", "1/3", "2/3", 0.7453]], "relaxed_in": "r²SCAN", "starting_structure": "a calculated one from the Alexandria database"}, "ground_state": {"method": "r²SCAN", "program": "our DFT code", "energy_above_hull_meV_per_atom": 54, "magnetic_order": "none"}, "notes_on_the_results": {"notes": ["By Löwdin's projections, Ga's p orbital along the axis of Vzz holds 0.71 electrons, and the two across it 0.99 each on average. These counts move charge from anions to cations, so they compare only between sites with like neighbours, and to about 0.03 electron. In our tests such counts followed large changes of a gradient, but not always those of about 10%.", "At Mg, Hf and Pd, a coarser mesh of k-points may change the gradient by up to a quarter, or by 0.04 × 10²¹ V/m² where it is small."]}, "run_times": {"this_property": ["Our DFT code, r²SCAN single point with electric field gradients (6 atoms, 4,500 k-points): 16 s on 16 vCPUs (AMD EPYC).", "Our DFT code, r²SCAN single point with electric field gradients (6 atoms, 2,304 k-points): 30 s on 4 vCPUs (AMD EPYC).", "Our DFT code, r²SCAN single point (6 atoms, 972 k-points): 19 s on 4 vCPUs (AMD EPYC).", "Together these used 7.5 vCPU-minutes."]}}